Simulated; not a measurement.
{"formula": "W2SeS3", "space_group": "Pm", "property": "piezoelectric response", "method": {"name": "r²SCAN+rVV10, from the Berry phases and stresses of strained cells, the Born charges and the vibrations at Γ, at 0 K, with the response to a field in r²SCAN", "program": "dft", "known_error": "In our tests of r²SCAN on three crystals like wurtzite, d₃₃ was 2 to 20% from the measured one, and a soft crystal's coefficients, or those whose electrons' and atoms' parts largely cancel, can be much further off."}, "notes": ["The coefficients are the independent ones of one domain, in Voigt's notation, with x along a and y in the plane of a and b. e is for a held strain, and d for a free crystal.", "The values leave out spin–orbit coupling.", "The remaining notes are on the crystal's structure and ground state.", "The gap in r²SCAN+rVV10 is typically 20 to 30% too narrow, by our tests.", "With spin–orbit coupling a gap in r²SCAN+rVV10 is usually too narrow, so it needn't be nearer the real one than the gap without."], "caution": "The crystal's structure or ground state is in some doubt; see the notes after the results.", "structure": {"cell": {"a": 5.544, "b": 3.204, "c": 7.343, "beta": 120.31}, "sites": [["W", "1a", 0, 0, 0], ["W", "1b", 0.4943, 0.5, 0.9994], ["Se", "1a", 0.8442, 0, 0.2696], ["S", "1a", 0.5032, 0, 0.758], ["S", "1b", -0.0016, 0.5, 0.7539], ["S", "1b", 0.3274, 0.5, 0.2443]], "relaxed_in": "r²SCAN+rVV10", "starting_structure": "a calculated one from the Open Quantum Materials Database"}, "values": {"largest_longitudinal_e_C_per_m2": 0.35, "largest_longitudinal_d_pC_per_N": 2.1, "largest_shear_d_pC_per_N": 4.0, "size_of_hydrostatic_d_pC_per_N": 1.2, "largest_longitudinal_g_mV_m_per_N": 22.5, "largest_thickness_coupling_k2_percent": 0.4, "largest_shear_thickness_coupling_k2_percent": 1.0, "largest_clamped_film_e31f_C_per_m2": 0.43, "largest_harvesting_figure_GPa": 1.6, "e_C_per_m2": {"e11": 0.34, "e12": -0.35, "e13": 0.0, "e15": -0.01, "e24": -0.01, "e26": -0.34, "e31": -0.02, "e32": -0.01, "e33": -0.05, "e35": 0.0}, "d_pC_per_N": {"d11": 1.9, "d12": -1.9, "d13": 0.0, "d15": -1.4, "d24": -1.4, "d26": -3.8, "d31": 0.0, "d32": 0.0, "d33": -1.1, "d35": -0.1}, "elastic_constants_GPa": {"C11": 241, "C12": 54.7, "C13": 12.8, "C22": 242, "C23": 12.3, "C33": 43.6, "C44": 14.6, "C55": 15.0, "C66": 93.1, "C15": 3.8, "C25": -3.6, "C35": 0.1, "C46": -3.7}}, "ground_state": {"method": "r²SCAN+rVV10", "program": "dft", "energy_above_hull_meV_per_atom": 3, "magnetic_order": "none"}, "notes_on_the_results": {"notes": ["The longitudinal e is largest in size along (x, y, z) = (0.50, 0.87, 0.00), at −0.35 C/m². Of that, −0.29 comes from the electrons with the atoms held, and −0.06 from the atoms' shifts.", "A plate's most nearly longitudinal thickness vibration has a coupling k² of up to 0.4%, with the plate's normal along (x, y, z) = (0.49, 0.85, 0.16). Along it, the static permittivity with the cell held is 13.5, and the stiffness against stretching is 228 GPa. A shear thickness vibration's k² is up to 1.0%, with the normal along (x, y, z) = (0.87, 0.50, 0.00). Its motion is along (x, y, z) = (−0.50, 0.86, −0.05), with an e of 0.35 C/m² in size and a stiffness at zero field of 93.4 GPa. The static permittivity along that normal is 13.7.", "In a film that its substrate holds in the plane, the transverse coefficient e₃₁,f, which is the charge on its faces for a stretch in the plane, is up to 0.43 C/m² in size, with the film's normal along a. With that normal, e₃₁,f is −0.43 C/m² for a stretch along (x, y, z) = (0.00, 1.00, 0.00), against −0.02 for one across that. Of the −0.43, −0.33 comes from the electrons with the atoms held, and −0.10 from the atoms' shifts, to which the vibration at 220 cm⁻¹ (69% Se, 18% W and 13% S, by kinetic energy) gives −0.06. The harvesting figure e₃₁,f²/ε is up to 1.6 GPa, with the normal along a, where the film's relative permittivity is 13.7.", "In size, the largest longitudinal d is 2.1 pC/N, along (x, y, z) = (0.49, 0.84, 0.25). The largest voltage coefficient g of a plate with electrodes on its faces, which is d over the free crystal's permittivity, both along its normal, is 22.5 mV m/N, along (x, y, z) = (0.01, 0.00, 1.00). The largest shear coefficient of any cut is 4.0 pC/N in size, with the field along (x, y, z) = (0.87, 0.50, 0.00), and the shear in a plane that contains the field. The hydrostatic coefficient, which is the polarisation that an equal pressure on all sides gives, is 1.2 pC/N in size.", "The remaining notes are on the crystal's structure and ground state.", "The crystal's relaxation moved far from the starting structure."]}, "run_times": {"this_property": ["r²SCAN+rVV10 finite-difference Γ-point phonons with their ground state (6 atoms, 140 k-points): 40 s on 16 vCPUs (AMD EPYC).", "r²SCAN DFPT permittivity and Born charges with their ground state (6 atoms, 140 k-points, further k-points of its own for the field's response): 21 s on 16 vCPUs (AMD EPYC).", "r²SCAN+rVV10 single point with Berry-phase polarisation, 9 runs (6 atoms, 300 k-points): 27 to 69 s each on 4 vCPUs, summing to 7.5 min.", "Together these used 46 vCPU-minutes."]}}